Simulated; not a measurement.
{"material": "amorphous Nd₀.₆Sc₀.₄O₁.₂₉N₀.₁₄ on monolayer WSe₂", "family": "amorphous insulators on monolayer channels", "design": {"channel": "WSe2", "host": "Nd", "guest": "Sc", "share": 0.4, "nitrogen": 0.1}, "what": "one periodic stack of amorphous Nd₀.₆Sc₀.₄O₁.₂₉N₀.₁₄ and monolayer WSe₂, with two interfaces", "formula": "Nd30Sc20W12H8N8O67Se24", "method": "A stack is periodic, with one perfect trigonal prismatic sheet of 12 formula units between the two faces of a film of the insulator. The film was melted and quenched alone by the learned potential PET-MAD, with every mass set to 25 u, and four hydrogens on each face, which extra anions balance (two H₂O in an oxide). Restraints kept it within 21 Å, the anions apart, and each hydrogen on an anion near its face. That potential, with D3's dispersion, laid the sheet on the film and set the stack's height. Then r²SCAN+rVV10 relaxed its atoms for up to about eight steps at Γ, and r²SCAN at one other k-point lined up the sheet and the film's middle by the potentials at their atoms. The insulator's edges are medians over 6 cells of the glass alone, which PET-MAD quenched and r²SCAN relaxed. They are from PBE0 with 1/ε∞ of exact exchange, in one snapshot of PET-MAD's zero-point and 300 K vibrations. The sheet is cut from the 2H crystal, as r²SCAN+rVV10 relaxes that. Its edges are the free sheet's in HSE06, each moved as spin–orbit coupling moves r²SCAN's. The code is our DFT code, but for the crystal, the spin–orbit shifts and the glass's ε∞, which are VASP's.", "check_against_measurements": {"summary": "This method failed its check, against 20 barriers for holes by photoemission on MoS₂ and WS₂ of one or more layers. A change of insulator was 1.31 eV off (root mean square), where 0.5 was allowed and predicting no change gives 1.28. The values were 1.0 eV off, and the worst, one each of TiO₂ and ZnO, 2.5 eV. Three changes of channel on silica were 0.95 eV off, against 0.57. Six conduction edges by internal photoemission were from 0.4 eV too low to 1.4 eV too high. These figures are from before hydrogen was tethered to the anions in the melt. The channel's gap, which the barrier for electrons subtracts, is unchecked, as are the density, the permittivity and the bonds.", "properties": {}}, "known_limit": "Where our DFT code holds a lanthanide's 4f shell in the core, it uses pslibrary's PAW files with an added f projector. That projector was set by agreement with VASP, so a repeat in VASP isn't wholly independent.", "caveats": ["The barriers rest on the dipoles of the film's faces, which the potential and the assumed amount of hydrogen set, and the standard errors leave that out. The potential feels no long-range field, and nothing keeps a film unpolarised. So a stack's barriers are for the film's middle, between faces whose own can differ by 2 eV. An insulator that is grown on a sheet may meet it quite differently, and its screening of the sheet's gap isn't included.", "A stack has a gap if r²SCAN gives it over 0.3 eV at its one k-point. The others are averaged in, and the mean is unsound if they are the majority.", "The learned potential treated Nd as La. DFT has Nd with its 4f shell in the core, so the edges leave out any 4f levels.", "By our own rule, a cell is partly crystallised if its cations' strongest Bragg peak is over half a perfect crystal's. Glassy ones have 0.15 to 0.4 of it, and some lie between.", "The hybrid's gaps of these glasses can miss those of real films by about 2 eV either way. Silica's is 9.9 eV against a measured 8.9 (Afanas'ev and Stesmans, 2000).", "The quick quench leaves defects in some films, such as molecules of water, or silicon with under four anions."], "this_stack": {"electron_barrier_ev": 2.987, "hole_barrier_ev": -0.558, "r2scan_gap_at_one_k_point_ev": 0.581}, "mean_of_all_stacks": {"electron_barrier_ev": 2.595, "hole_barrier_ev": -0.166, "percent_with_a_gap": 86.667}, "partly_crystallised": false, "strongest_bragg_peak_of_the_cations": 0.268, "closest_pair_across_without_hydrogen": {"atoms": "Se–O", "angstrom": 2.98}, "hydrogens_on_no_anion": 0, "oxygens_with_two_or_more_hydrogens": 0, "quench_ps": 15.3, "structure_from_learned_potential": {"lattice_angstrom": [[11.424, 0.0, 0.0], [-5.712, 9.894, 0.0], [0.0, 0.0, 26.23]], "sites_fractional": [["W", 0.1794, 0.6973, 0.046], ["Se", 0.8443, 0.3642, 0.9827], ["Se", 0.8453, 0.3643, 0.1067], ["W", 0.345, 0.03, 0.0455], ["Se", 0.0129, 0.6999, 0.9839], ["Se", 0.0113, 0.6964, 0.1095], ["W", 0.1791, 0.1978, 0.046], ["Se", 0.8467, 0.864, 0.9822], ["Se", 0.8453, 0.8657, 0.1083], ["W", 0.3458, 0.5296, 0.0455], ["Se", 0.013, 0.1961, 0.9822], ["Se", 0.0106, 0.197, 0.1091], ["W", 0.5105, 0.8624, 0.0449], ["Se", 0.1801, 0.5307, 0.9826], ["Se", 0.1785, 0.5294, 0.1092], ["W", 0.5103, 0.3632, 0.0445], ["Se", 0.1786, 0.0309, 0.9827], ["Se", 0.1799, 0.0315, 0.1098], ["W", 0.6778, 0.6973, 0.0449], ["Se", 0.344, 0.363, 0.9816], ["Se", 0.3459, 0.3641, 0.1093], ["W", 0.8445, 0.0311, 0.045], ["Se", 0.5114, 0.6963, 0.9814], ["Se", 0.5114, 0.697, 0.1088], ["W", 0.6764, 0.195, 0.0443], ["Se", 0.344, 0.8632, 0.9818], ["Se", 0.3458, 0.8637, 0.1091], ["W", 0.8451, 0.5323, 0.0451], ["Se", 0.5099, 0.1956, 0.9811], ["Se", 0.5128, 0.1981, 0.1076], ["W", 0.013, 0.8652, 0.0464], ["Se", 0.6784, 0.5313, 0.9812], ["Se", 0.6771, 0.5287, 0.1074], ["W", 0.0132, 0.3633, 0.0453], ["Se", 0.6771, 0.0282, 0.9811], ["Se", 0.6768, 0.0295, 0.1079], ["Nd", 0.9103, 0.434, 0.3948], ["Sc", 0.2753, 0.0859, 0.7106], ["Sc", 0.1773, 0.0428, 0.5946], ["Nd", 0.7729, 0.331, 0.6283], ["O", 0.0873, 0.6182, 0.8761], ["Nd", 0.5145, 0.4328, 0.6721], ["O", 0.4907, 0.3708, 0.5062], ["O", 0.679, 0.0844, 0.6447], ["O", 0.9675, 0.5341, 0.5973], ["O", 0.0214, 0.0298, 0.5472], ["Sc", 0.2964, 0.9134, 0.5108], ["N", 0.8851, 0.1743, 0.305], ["O", 0.2511, 0.5042, 0.5817], ["Nd", 0.19, 0.9589, 0.2718], ["Nd", 0.0702, 0.4941, 0.5313], ["O", 0.4736, 0.6283, 0.5056], ["O", 0.3728, 0.84, 0.8387], ["O", 0.3877, 0.7699, 0.2648], ["O", 0.853, 0.4296, 0.8258], ["Sc", 0.7667, 0.0774, 0.3697], ["Sc", 0.8796, 0.9912, 0.2805], ["Sc", 0.0071, 0.9631, 0.377], ["O", 0.8586, 0.1401, 0.8634], ["O", 0.5828, 0.9699, 0.3408], ["O", 0.4304, 0.8173, 0.6651], ["O", 0.0631, 0.3588, 0.4114], ["O", 0.9281, 0.2524, 0.5404], ["O", 0.067, 0.8391, 0.3523], ["Nd", 0.7282, 0.487, 0.5028], ["O", 0.549, 0.789, 0.7632], ["O", 0.914, 0.8148, 0.2599], ["O", 0.079, 0.0764, 0.3003], ["Nd", 0.9068, 0.6766, 0.8639], ["O", 0.8821, 0.7222, 0.7834], ["Nd", 0.6318, 0.3041, 0.7872], ["O", 0.1235, 0.732, 0.2695], ["Sc", 0.8436, 0.6307, 0.719], ["Sc", 0.7057, 0.7469, 0.7866], ["Sc", 0.9704, 0.9515, 0.7088], ["Sc", 0.5974, 0.7677, 0.6868], ["O", 0.119, 0.8518, 0.5623], ["N", 0.9422, 0.2686, 0.6785], ["Nd", 0.1206, 0.2984, 0.3336], ["O", 0.9285, 0.5139, 0.4735], ["O", 0.7757, 0.4312, 0.7114], ["O", 0.1424, 0.1559, 0.3996], ["O", 0.0193, 0.4672, 0.3088], ["O", 0.2734, 0.9734, 0.6477], ["O", 0.9567, 0.7764, 0.6679], ["Nd", 0.7714, 0.7112, 0.6044], ["Nd", 0.7255, 0.6901, 0.2148], ["O", 0.3207, 0.1063, 0.5372], ["O", 0.6728, 0.9163, 0.5396], ["Nd", 0.5788, 0.022, 0.2548], ["N", 0.1177, 0.1008, 0.6622], ["O", 0.2429, 0.2017, 0.8541], ["O", 0.6543, 0.2306, 0.3026], ["Sc", 0.4761, 0.0145, 0.6392], ["O", 0.1233, 0.3971, 0.8073], ["O", 0.8156, 0.9197, 0.3502], ["O", 0.244, 0.3619, 0.4836], ["O", 0.785, 0.9091, 0.6587], ["Nd", 0.8522, 0.0626, 0.5913], ["O", 0.0781, 0.8852, 0.8673], ["Nd", 0.3129, 0.5794, 0.432], ["O", 0.5781, 0.5791, 0.2751], ["Nd", 0.4438, 0.7484, 0.5703], ["Nd", 0.0164, 0.174, 0.4708], ["Sc", 0.7921, 0.0907, 0.7091], ["O", 0.5476, 0.653, 0.623], ["N", 0.8068, 0.7124, 0.5174], ["O", 0.1067, 0.6353, 0.7174], ["Sc", 0.0008, 0.8646, 0.5041], ["Sc", 0.9381, 0.6653, 0.2968], ["O", 0.267, 0.7166, 0.5075], ["Sc", 0.2391, 0.8734, 0.3942], ["Sc", 0.3737, 0.4462, 0.539], ["O", 0.1613, 0.9133, 0.4566], ["N", 0.6727, 0.6421, 0.713], ["O", 0.7188, 0.216, 0.4067], ["N", 0.7985, 0.5085, 0.2463], ["N", 0.8401, 0.9713, 0.7613], ["O", 0.7233, 0.1675, 0.7622], ["O", 0.7829, 0.0442, 0.4448], ["Sc", 0.2039, 0.6358, 0.3099], ["N", 0.4307, 0.0158, 0.4441], ["O", 0.7757, 0.2053, 0.2101], ["O", 0.3512, 0.9748, 0.7496], ["O", 0.3439, 0.9989, 0.336], ["O", 0.3234, 0.4523, 0.7095], ["Nd", 0.6383, 0.0949, 0.4924], ["Nd", 0.5448, 0.7322, 0.3207], ["O", 0.3547, 0.3215, 0.6016], ["Sc", 0.4852, 0.2594, 0.57], ["Nd", 0.3232, 0.3904, 0.7906], ["O", 0.5221, 0.2149, 0.6432], ["O", 0.4058, 0.0701, 0.2251], ["O", 0.4506, 0.9635, 0.5652], ["Nd", 0.6078, 0.4096, 0.3126], ["O", 0.9334, 0.9317, 0.4471], ["O", 0.6945, 0.8751, 0.2459], ["O", 0.4157, 0.269, 0.7466], ["Nd", 0.6954, 0.8057, 0.4651], ["Nd", 0.3389, 0.197, 0.4489], ["O", 0.6674, 0.4778, 0.5991], ["O", 0.5641, 0.5342, 0.8217], ["O", 0.8078, 0.5444, 0.3528], ["Nd", 0.6494, 0.0098, 0.8282], ["Nd", 0.9734, 0.0157, 0.8362], ["O", 0.3019, 0.5337, 0.3335], ["Nd", 0.2914, 0.009, 0.8326], ["Nd", 0.1254, 0.7344, 0.6364], ["Nd", 0.3327, 0.768, 0.7483], ["O", 0.6623, 0.2719, 0.5437], ["Nd", 0.9753, 0.4166, 0.746], ["Nd", 0.9829, 0.3685, 0.8743], ["O", 0.7816, 0.8108, 0.8566], ["O", 0.5276, 0.6891, 0.4038], ["O", 0.4921, 0.2763, 0.3843], ["Nd", 0.167, 0.3319, 0.6479], ["Sc", 0.8443, 0.3223, 0.2736], ["O", 0.2118, 0.689, 0.3826], ["O", 0.5365, 0.1328, 0.8417], ["O", 0.129, 0.0187, 0.7637], ["Sc", 0.5244, 0.1159, 0.3742], ["H", 0.7647, 0.2427, 0.1788], ["H", 0.418, 0.1082, 0.1914], ["H", 0.8243, 0.5019, 0.2093], ["H", 0.3634, 0.7382, 0.2303], ["H", 0.3257, 0.7636, 0.8611], ["H", 0.1492, 0.6781, 0.9014], ["H", 0.5679, 0.5545, 0.8576], ["H", 0.2603, 0.2289, 0.8894]]}, "structure_after_r2scan": {"lattice_angstrom": [[11.424, 0.0, 0.0], [-5.712, 9.894, 0.0], [0.0, 0.0, 26.23]], "sites_fractional": [["W", 0.1802, 0.7085, 0.0435], ["Se", 0.8479, 0.3759, 0.9804], ["Se", 0.8484, 0.3767, 0.1065], ["W", 0.3472, 0.0416, 0.0437], ["Se", 0.0143, 0.712, 0.9803], ["Se", 0.0145, 0.7093, 0.1079], ["W", 0.1811, 0.2089, 0.0445], ["Se", 0.8488, 0.8774, 0.9795], ["Se", 0.8475, 0.8769, 0.1076], ["W", 0.349, 0.542, 0.0445], ["Se", 0.0152, 0.2085, 0.98], ["Se", 0.0135, 0.2086, 0.1079], ["W", 0.5139, 0.875, 0.0432], ["Se", 0.1838, 0.5417, 0.9808], ["Se", 0.1814, 0.5427, 0.1078], ["W", 0.514, 0.3748, 0.0436], ["Se", 0.1805, 0.0425, 0.9802], ["Se", 0.1817, 0.0423, 0.1081], ["W", 0.6818, 0.7103, 0.0432], ["Se", 0.3474, 0.3751, 0.9804], ["Se", 0.3484, 0.3752, 0.1081], ["W", 0.8469, 0.0427, 0.0436], ["Se", 0.5142, 0.708, 0.9796], ["Se", 0.5157, 0.7101, 0.1076], ["W", 0.6802, 0.2076, 0.0434], ["Se", 0.3467, 0.8753, 0.9794], ["Se", 0.3471, 0.8743, 0.1071], ["W", 0.8489, 0.5443, 0.0434], ["Se", 0.5136, 0.2082, 0.9796], ["Se", 0.5144, 0.2084, 0.1071], ["W", 0.0142, 0.8766, 0.0443], ["Se", 0.681, 0.5427, 0.9796], ["Se", 0.6816, 0.5426, 0.1067], ["W", 0.0158, 0.3757, 0.0439], ["Se", 0.6805, 0.0416, 0.9792], ["Se", 0.6793, 0.0409, 0.1071], ["Nd", 0.904, 0.4263, 0.3985], ["Sc", 0.2973, 0.0985, 0.704], ["Sc", 0.1487, 0.0048, 0.5983], ["Nd", 0.7667, 0.3244, 0.6315], ["O", 0.057, 0.5848, 0.8882], ["Nd", 0.5104, 0.4381, 0.6686], ["O", 0.4902, 0.3568, 0.5071], ["O", 0.6749, 0.0832, 0.6477], ["O", 0.9677, 0.5124, 0.5992], ["O", 0.9727, 0.9672, 0.5614], ["Sc", 0.2844, 0.9004, 0.5112], ["N", 0.8748, 0.1631, 0.3013], ["O", 0.2603, 0.5099, 0.5814], ["Nd", 0.1937, 0.9542, 0.2763], ["Nd", 0.0753, 0.486, 0.5333], ["O", 0.4796, 0.6311, 0.5049], ["O", 0.3737, 0.8457, 0.8342], ["O", 0.3886, 0.7617, 0.2692], ["O", 0.8466, 0.4335, 0.8188], ["Sc", 0.778, 0.0834, 0.3752], ["Sc", 0.8855, 0.9865, 0.2847], ["Sc", 0.0168, 0.9622, 0.3835], ["O", 0.8501, 0.1171, 0.8692], ["O", 0.5932, 0.9715, 0.345], ["O", 0.4303, 0.8122, 0.6605], ["O", 0.0099, 0.3005, 0.4079], ["O", 0.9803, 0.2542, 0.5496], ["O", 0.0698, 0.837, 0.3515], ["Nd", 0.7298, 0.4749, 0.5165], ["O", 0.5711, 0.8245, 0.7584], ["O", 0.922, 0.8178, 0.2603], ["O", 0.0888, 0.0808, 0.3019], ["Nd", 0.9219, 0.6805, 0.8511], ["O", 0.8961, 0.7348, 0.772], ["Nd", 0.6309, 0.2878, 0.7776], ["O", 0.1264, 0.7248, 0.271], ["Sc", 0.8317, 0.626, 0.7114], ["Sc", 0.7132, 0.7572, 0.7829], ["Sc", 0.9886, 0.9492, 0.7121], ["Sc", 0.5972, 0.7716, 0.6828], ["O", 0.1127, 0.8233, 0.5595], ["N", 0.9438, 0.2636, 0.6771], ["Nd", 0.1152, 0.2901, 0.3371], ["O", 0.9146, 0.4843, 0.4788], ["O", 0.7826, 0.429, 0.7105], ["O", 0.1508, 0.156, 0.403], ["O", 0.0177, 0.4536, 0.3115], ["O", 0.2651, 0.9519, 0.6483], ["O", 0.9584, 0.775, 0.6623], ["Nd", 0.7768, 0.7284, 0.6016], ["Nd", 0.7276, 0.6876, 0.2207], ["O", 0.2879, 0.0913, 0.5389], ["O", 0.6612, 0.9126, 0.541], ["Nd", 0.592, 0.0176, 0.2608], ["N", 0.1323, 0.1015, 0.6627], ["O", 0.2397, 0.1974, 0.8496], ["O", 0.6527, 0.2287, 0.303], ["Sc", 0.4721, 0.0078, 0.6387], ["O", 0.1048, 0.3794, 0.8056], ["O", 0.8328, 0.9314, 0.3565], ["O", 0.2419, 0.3773, 0.4798], ["O", 0.7891, 0.9151, 0.661], ["Nd", 0.8373, 0.0589, 0.5917], ["O", 0.0972, 0.8842, 0.8636], ["Nd", 0.3264, 0.5914, 0.4347], ["O", 0.5863, 0.5817, 0.2821], ["Nd", 0.4384, 0.7433, 0.5693], ["Nd", 0.017, 0.1697, 0.4722], ["Sc", 0.8018, 0.0862, 0.7097], ["O", 0.5523, 0.6567, 0.62], ["N", 0.7948, 0.6981, 0.5151], ["O", 0.1282, 0.6381, 0.7175], ["Sc", 0.9894, 0.8444, 0.5047], ["Sc", 0.9431, 0.6677, 0.2987], ["O", 0.2675, 0.7084, 0.5039], ["Sc", 0.2382, 0.8647, 0.395], ["Sc", 0.3777, 0.448, 0.5358], ["O", 0.1519, 0.9028, 0.4544], ["N", 0.666, 0.6444, 0.7129], ["O", 0.7135, 0.2148, 0.4092], ["N", 0.7945, 0.5155, 0.2458], ["N", 0.8605, 0.9743, 0.764], ["O", 0.7404, 0.1688, 0.7643], ["O", 0.7811, 0.0453, 0.4516], ["Sc", 0.2011, 0.6224, 0.3132], ["N", 0.4232, 0.0181, 0.4449], ["O", 0.7561, 0.2093, 0.2068], ["O", 0.3914, 0.0026, 0.7445], ["O", 0.3467, 0.9855, 0.3362], ["O", 0.3137, 0.4422, 0.7046], ["Nd", 0.6235, 0.086, 0.4927], ["Nd", 0.538, 0.7294, 0.322], ["O", 0.3661, 0.3346, 0.5993], ["Sc", 0.459, 0.2344, 0.5709], ["Nd", 0.3164, 0.3862, 0.7856], ["O", 0.4985, 0.2059, 0.6475], ["O", 0.3962, 0.0201, 0.223], ["O", 0.441, 0.9598, 0.5637], ["Nd", 0.6197, 0.4145, 0.3169], ["O", 0.9381, 0.9381, 0.4528], ["O", 0.6954, 0.8712, 0.2506], ["O", 0.4283, 0.2821, 0.7466], ["Nd", 0.6972, 0.8084, 0.4683], ["Nd", 0.342, 0.1897, 0.4484], ["O", 0.6943, 0.4929, 0.6074], ["O", 0.5227, 0.5656, 0.8186], ["O", 0.8169, 0.5429, 0.3544], ["Nd", 0.6453, 0.0087, 0.8254], ["Nd", 0.9787, 0.0138, 0.8379], ["O", 0.3002, 0.5239, 0.3392], ["Nd", 0.3023, 0.022, 0.8249], ["Nd", 0.1169, 0.7168, 0.6369], ["Nd", 0.3482, 0.788, 0.7434], ["O", 0.6503, 0.2507, 0.5514], ["Nd", 0.9824, 0.4198, 0.7407], ["Nd", 0.954, 0.3501, 0.8649], ["O", 0.7958, 0.7922, 0.8553], ["O", 0.5365, 0.7082, 0.4053], ["O", 0.4849, 0.2697, 0.3808], ["Nd", 0.1622, 0.3234, 0.6416], ["Sc", 0.8438, 0.314, 0.2746], ["O", 0.2017, 0.6753, 0.3857], ["O", 0.5445, 0.137, 0.8422], ["O", 0.1522, 0.0207, 0.7617], ["Sc", 0.525, 0.1142, 0.3737], ["H", 0.7116, 0.2549, 0.1926], ["H", 0.4188, 0.0833, 0.1952], ["H", 0.8425, 0.5196, 0.2121], ["H", 0.3338, 0.7776, 0.2454], ["H", 0.3345, 0.7719, 0.858], ["H", 0.1414, 0.6599, 0.8994], ["H", 0.5409, 0.5882, 0.8543], ["H", 0.2618, 0.2317, 0.884]]}, "definitions": "The barrier for holes is the channel's valence edge less the insulator's, and that for electrons is the insulator's conduction edge less the channel's. By our own rule, the glass's valence edge passes over one filled level for every 20 anions, which in oxides usually puts it 0.2 to 0.7 eV under the highest, and with nitrogen can put it further. Its conduction edge passes over up to as many empty levels that are spread over fewer than ten atoms.", "run_times": ["r²SCAN and HSE06 on the channel in our DFT code, 2 runs (3 to 12 atoms): 24 to 45 s each on 16 vCPUs (AMD EPYC, Intel Xeon).", "melt, quench and vibrations of the glass with PET-MAD, 6 runs (97 atoms): 1,267 to 1,972 s each on 4 vCPUs (AMD EPYC, Intel Xeon).", "r²SCAN relaxation of the glass in our DFT code, 6 runs (97 atoms): 132 to 431 s each on 16 vCPUs (AMD EPYC, Intel Xeon).", "levels of the glass in our DFT code, once with HSE06 and twice with dielectric-dependent PBE0, 6 runs (97 atoms): 214 to 606 s each on 16 vCPUs (AMD EPYC, Intel Xeon).", "melt and quench of the film with PET-MAD, 16 runs (133 atoms): 885 to 2,456 s each on 4 vCPUs (AMD EPYC, Intel Xeon).", "relaxation of the sheet on the film with PET-MAD and D3, 16 runs (169 atoms): 259 to 741 s each on 4 vCPUs (AMD EPYC, Intel Xeon).", "r²SCAN+rVV10 relaxation of the stack in our DFT code, 15 runs (169 atoms): 97 to 375 s each on 16 vCPUs (AMD EPYC, Intel Xeon).", "r²SCAN+rVV10 relaxation of the stack in our DFT code, with no result as it stopped with an error, 2 runs: 35 to 36 s each on 16 vCPUs (AMD EPYC)."]}